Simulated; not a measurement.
{"material": "amorphous SiO₂/largely crystalline HfO₂ with an oxide layer of 75% V and 25% Y", "family": "dipole layers between amorphous silica and largely crystalline hafnia", "design": {"dopant": "V", "codopant": "Y", "share": 25}, "added_cations_1e14_per_cm2": {"V": 5.44, "Y": 1.81}, "method": "Learned potentials made this structure. NEP89 quenched the two films, and PET-MAD relaxed them, and then, with every mass set to 25 u, melted the middle of the stack at 5000 K, held it at 3200 K for 4.5 ps, cooled it to 1400 K in 9 ps and then to 100 K, and relaxed it. r²SCAN at 500 eV (PAW, Γ point, dipole correction) then relaxed it for up to 12 steps, towards 0.12 eV/Å. Atoms tagged 0 stayed where the potentials put them, and those tagged 2 moved as one body. The undoped stacks' and crystalline oxides' values were calculated beforehand in the DFT code, with the same PAW files. A threshold shift is the vacuum step of a blank, which is the same stack with a layer of HfO₂, less this stack's.", "check_against_measurements": "This method missed its check: for six elements, differences between mean shifts were 0.32 V off, where 0.25 was allowed and predicting no change gives 0.44. That supports a large change's direction, and not its size. The other quantities are unchecked. No measured shift was compared for V. Measured with Y alone, in other stacks: −0.14 V for 0.1 nm of its oxide, and −0.22 V for 0.7 nm (Zheng et al., IEEE Transactions on Electron Devices, 2022).", "limits": "There is no silicon channel, gate metal or fixed charge, and the layer was put at the interface by hand. The potentials have no explicit long-range electrostatics. PET-MAD's energies favour large dipoles more than r²SCAN's do, so it probably exaggerates differences between layers. The slab's free faces can set its gap. The melt's height is fixed by an assumed volume for each oxide, which the added thickness mostly repeats.", "note": "This is one small glass. Its step scatters from glass to glass by 0.6 to 1.2 V, depending on the layer, so only the mean of many is a prediction. A state's shares are as the DFT code divides it among the atoms, and another division would give other shares.", "zero_of_the_shifts": "The blank only adds HfO₂ to HfO₂, which should shift nothing, yet its vacuum step lies 0.26 ± 0.05 V from that of the stack with no layer, for an unknown cause. So the zero of these shifts is unsure by about that much, and those from the blank were mostly more negative than the measured ones.", "threshold_shift_of_all_cells_V": {"mean": -0.318, "standard_error": 0.074, "cells": 126, "mean_from_the_stack_with_no_layer": -0.05}, "r2SCAN": {"vacuum_step_hafnia_less_silica_eV": -1.878, "slab_gap_eV": 2.389, "highest_filled_state_shares": {"O": 0.93, "Si": 0.01, "Hf": 0.01, "V": 0.04, "Y": 0.01}, "lowest_empty_state_shares": {"O": 0.25, "Si": 0.0, "Hf": 0.04, "V": 0.7, "Y": 0.0}, "threshold_shift_V": 0.27, "largest_force_left_eV_per_angstrom": 0.173, "dopants": {"V": {"effective_coordination_number": 3.54, "oxygen_bond_angstrom": 1.696, "share_of_its_oxygens_on_Si": 0.39, "share_of_its_oxygens_on_Hf": 0.39}, "Y": {"effective_coordination_number": 4.84, "oxygen_bond_angstrom": 2.222, "share_of_its_oxygens_on_Si": 0.56, "share_of_its_oxygens_on_Hf": 0.33}}, "Si_O_Si_bridges": 40, "oxygens_on_one_Si": 16, "O_O_bonds": 0}, "structure_from_the_learned_potentials": {"cell_angstrom": [10.5, 10.5, 30.0], "elements": "O O O Si O Si O Si O O O Si Si O Si O Si O O Si O O O Si Si O O O Si Si O Si O Si O Si O Si O Si O O Si O Si O O O O Si O O O O O O O O O O Si O Si O Si O O O O O Si O Hf Hf O Hf O O O O O O Hf O Hf Hf O Hf O Hf O O O O O Hf Hf Hf O O Hf O Hf O O O O Hf Hf O O O Hf O O O Hf O O Hf O O O Hf O O O O O O Hf O Hf O O O Hf O O Hf O O Hf O O O O V O V V O O V O O O O O V Y O O O Y O V O O O", "tags": "11101001101000111110100100000011100101010110010010110101001111001000111022211212212212111122111211121212112121212212112221222121211121221212122111111111111111111111111111", "positions_angstrom": [[2.678, 5.5, 9.999], [9.833, 8.488, 16.24], [2.396, 5.237, 18.409], [3.048, 6.274, 8.621], [6.19, 6.192, 10.248], [3.704, 4.766, 6.155], [3.866, 1.414, 7.666], [9.766, 2.045, 17.4], [0.345, 8.895, 18.379], [5.513, 8.206, 5.541], [3.388, 4.639, 12.262], [8.765, 9.824, 6.474], [5.03, 0.634, 8.483], [2.208, 0.648, 5.717], [0.326, 9.574, 16.857], [5.77, 6.843, 15.059], [5.686, 7.344, 9.194], [9.556, 0.106, 12.042], [8.259, 8.561, 11.03], [8.962, 6.721, 6.665], [6.751, 0.077, 11.783], [8.94, 5.704, 7.944], [10.147, 10.12, 5.629], [9.346, 6.756, 13.02], [7.987, 1.631, 8.46], [7.657, 6.452, 5.694], [0.04, 3.918, 9.102], [5.44, 9.821, 7.591], [5.764, 9.775, 5.984], [8.961, 4.293, 8.741], [6.602, 4.809, 12.436], [6.764, 9.048, 11.388], [0.263, 1.388, 9.183], [3.611, 1.467, 6.066], [2.461, 5.691, 5.553], [6.716, 7.928, 14.251], [8.666, 0.412, 7.663], [8.739, 1.483, 11.649], [1.766, 6.825, 7.799], [0.879, 10.383, 9.237], [6.324, 6.992, 7.738], [7.972, 4.349, 10.017], [3.053, 4.124, 10.767], [6.371, 1.542, 8.533], [6.106, 6.777, 6.133], [2.188, 0.216, 10.111], [8.414, 3.063, 7.811], [5.112, 5.533, 5.73], [10.262, 8.006, 12.494], [1.471, 6.856, 6.19], [5.986, 8.689, 10.014], [0.09, 9.238, 10.063], [4.819, 0.511, 5.389], [4.104, 0.959, 17.07], [8.879, 8.308, 7.07], [6.308, 2.08, 15.257], [3.632, 4.993, 7.776], [3.628, 3.132, 5.743], [1.854, 2.962, 10.718], [4.662, 0.394, 10.016], [9.715, 9.126, 11.427], [10.169, 5.59, 13.836], [1.202, 9.896, 6.136], [1.726, 8.403, 5.656], [7.336, 5.378, 11.095], [1.096, 9.805, 7.74], [4.09, 7.516, 8.819], [7.354, 10.024, 5.657], [7.95, 2.022, 12.961], [4.162, 3.023, 10.319], [0.346, 2.705, 10.142], [10.402, 6.494, 5.923], [4.092, 9.453, 24.177], [9.348, 9.448, 24.189], [5.238, 0.7, 24.611], [4.222, 9.342, 20.515], [0.07, 6.229, 19.215], [0.312, 2.448, 22.792], [8.212, 9.001, 18.468], [5.564, 5.952, 22.792], [5.234, 4.203, 24.606], [8.166, 7.232, 14.03], [4.088, 5.949, 24.176], [8.094, 2.448, 22.606], [6.585, 9.352, 17.281], [1.429, 0.7, 23.075], [6.77, 4.276, 21.011], [0.78, 9.277, 20.26], [4.911, 4.458, 14.6], [9.328, 5.903, 20.656], [0.315, 9.45, 22.794], [8.089, 5.952, 22.605], [2.616, 9.602, 19.547], [7.296, 0.694, 20.942], [1.52, 6.812, 15.517], [1.424, 7.699, 23.071], [5.839, 5.965, 20.102], [4.2, 2.582, 20.471], [6.644, 7.659, 21.056], [2.798, 0.705, 24.55], [0.581, 2.647, 20.062], [10.491, 7.694, 24.604], [2.579, 5.917, 20.363], [5.234, 7.7, 24.608], [6.153, 8.271, 12.737], [4.441, 0.742, 21.036], [8.052, 0.7, 24.568], [5.667, 2.265, 17.1], [4.089, 2.449, 24.179], [5.88, 2.612, 19.241], [2.837, 5.946, 22.588], [7.415, 7.164, 16.964], [1.426, 4.198, 23.072], [2.843, 9.461, 22.589], [4.166, 7.21, 20.377], [5.569, 9.453, 22.797], [7.705, 2.566, 20.331], [6.777, 4.451, 16.518], [2.795, 4.201, 24.545], [9.346, 2.446, 24.189], [0.309, 5.947, 22.789], [2.599, 2.607, 19.335], [8.049, 7.701, 24.562], [6.68, 4.201, 23.088], [10.491, 4.197, 24.607], [4.228, 4.664, 20.532], [2.842, 2.448, 22.588], [9.043, 2.795, 16.217], [2.795, 7.702, 24.54], [9.086, 1.933, 18.929], [7.67, 9.251, 20.371], [9.961, 2.611, 11.476], [9.344, 5.946, 24.188], [9.417, 3.818, 20.592], [8.048, 4.199, 24.562], [8.098, 9.458, 22.606], [9.375, 7.304, 17.884], [10.496, 0.697, 24.609], [1.558, 7.59, 21.033], [6.684, 0.701, 23.092], [5.813, 9.349, 19.288], [5.568, 2.45, 22.798], [6.679, 7.701, 23.089], [0.731, 0.768, 20.847], [9.442, 8.2, 20.645], [6.773, 9.31, 15.12], [6.856, 0.734, 17.463], [3.398, 1.339, 10.749], [5.32, 6.041, 18.107], [0.563, 5.565, 15.444], [3.581, 10.026, 16.259], [5.22, 2.598, 12.865], [8.666, 6.066, 11.716], [6.188, 6.031, 16.623], [7.897, 6.123, 19.36], [8.294, 1.469, 10.063], [0.61, 2.855, 18.0], [1.612, 4.165, 16.012], [3.519, 0.945, 12.282], [4.958, 4.2, 13.021], [7.816, 3.431, 14.595], [4.599, 8.829, 16.918], [1.436, 4.284, 20.99], [10.233, 0.57, 16.961], [5.858, 0.644, 13.639], [9.824, 5.758, 16.589], [2.341, 3.796, 17.567], [1.835, 9.71, 16.304], [3.928, 3.516, 17.179], [4.056, 10.24, 14.701]]}, "structure_after_r2SCAN": {"cell_angstrom": [10.5, 10.5, 30.0], "elements": "O O O Si O Si O Si O O O Si Si O Si O Si O O Si O O O Si Si O O O Si Si O Si O Si O Si O Si O Si O O Si O Si O O O O Si O O O O O O O O O O Si O Si O Si O O O O O Si O Hf Hf O Hf O O O O O O Hf O Hf Hf O Hf O Hf O O O O O Hf Hf Hf O O Hf O Hf O O O O Hf Hf O O O Hf O O O Hf O O Hf O O O Hf O O O O O O Hf O Hf O O O Hf O O Hf O O Hf O O O O V O V V O O V O O O O O V Y O O O Y O V O O O", "tags": "11101001101000111110100100000011100101010110010010110101001111001000111022211212212212111122111211121212112121212212112221222121211121221212122111111111111111111111111111", "positions_angstrom": [[2.703, 5.534, 10.014], [10.203, 9.085, 16.042], [2.784, 5.891, 18.228], [3.048, 6.274, 8.621], [6.157, 6.199, 10.242], [3.704, 4.766, 6.155], [3.866, 1.414, 7.666], [10.201, 2.704, 17.146], [0.722, 9.586, 18.17], [5.513, 8.206, 5.541], [3.342, 4.706, 12.306], [8.765, 9.824, 6.474], [5.03, 0.634, 8.483], [2.208, 0.648, 5.717], [0.681, 10.206, 16.628], [5.918, 7.212, 15.106], [5.682, 7.366, 9.184], [9.608, 0.143, 12.05], [8.275, 8.652, 11.001], [8.962, 6.721, 6.665], [6.764, 0.165, 11.763], [8.94, 5.704, 7.944], [10.147, 10.12, 5.629], [9.37, 6.851, 12.943], [7.987, 1.631, 8.46], [7.657, 6.452, 5.694], [0.04, 3.918, 9.102], [5.44, 9.821, 7.591], [5.764, 9.775, 5.984], [8.961, 4.293, 8.741], [6.588, 4.723, 12.396], [6.77, 9.141, 11.348], [0.318, 1.414, 9.1], [3.611, 1.467, 6.066], [2.461, 5.691, 5.553], [6.855, 8.19, 14.168], [8.666, 0.412, 7.663], [8.899, 1.549, 11.584], [1.766, 6.825, 7.799], [0.934, 10.414, 9.211], [6.324, 6.992, 7.738], [7.99, 4.36, 10.032], [3.134, 4.182, 10.789], [6.371, 1.542, 8.533], [6.106, 6.777, 6.133], [2.238, 0.244, 10.062], [8.414, 3.063, 7.811], [5.112, 5.533, 5.73], [10.327, 8.028, 12.376], [1.471, 6.856, 6.19], [6.01, 8.716, 9.984], [0.094, 9.299, 10.016], [4.819, 0.511, 5.389], [4.445, 1.63, 16.466], [8.879, 8.308, 7.07], [6.814, 2.708, 15.023], [3.632, 4.993, 7.776], [3.628, 3.132, 5.743], [1.986, 2.987, 10.549], [4.687, 0.436, 10.029], [9.744, 9.183, 11.373], [10.123, 5.638, 13.775], [1.202, 9.896, 6.136], [1.726, 8.403, 5.656], [7.288, 5.379, 11.076], [1.096, 9.805, 7.74], [4.09, 7.516, 8.819], [7.354, 10.024, 5.657], [8.111, 2.203, 12.828], [4.305, 3.123, 10.435], [0.462, 2.707, 10.055], [10.402, 6.494, 5.923], [4.513, 10.146, 23.98], [9.77, 10.141, 23.992], [5.66, 1.393, 24.414], [4.616, 10.035, 20.336], [0.506, 6.941, 19.039], [0.734, 3.141, 22.596], [8.569, 9.599, 18.259], [5.985, 6.645, 22.595], [5.656, 4.895, 24.41], [8.277, 7.408, 14.004], [4.509, 6.642, 23.98], [8.516, 3.141, 22.41], [6.898, 9.861, 17.109], [1.851, 1.393, 22.878], [7.146, 4.893, 20.813], [1.187, 9.956, 20.042], [4.882, 4.797, 14.599], [9.806, 6.548, 20.484], [0.737, 10.142, 22.597], [8.511, 6.644, 22.409], [3.027, 10.293, 19.348], [7.736, 1.382, 20.731], [1.613, 7.176, 14.838], [1.846, 8.391, 22.874], [6.267, 6.635, 20.011], [4.691, 3.271, 20.248], [7.076, 8.356, 20.877], [3.22, 1.397, 24.353], [1.029, 3.327, 19.896], [10.913, 8.387, 24.408], [3.005, 6.611, 20.154], [5.656, 8.393, 24.411], [6.225, 8.306, 12.674], [4.867, 1.434, 20.867], [8.474, 1.393, 24.371], [6.038, 2.872, 16.792], [4.51, 3.142, 23.982], [6.307, 3.222, 18.972], [3.259, 6.639, 22.391], [7.809, 7.659, 16.804], [1.847, 4.891, 22.875], [3.265, 10.154, 22.393], [4.592, 7.897, 20.216], [5.991, 10.146, 22.601], [8.118, 3.227, 20.062], [7.154, 4.92, 16.365], [3.216, 4.894, 24.349], [9.768, 3.138, 23.992], [0.731, 6.64, 22.592], [3.021, 3.274, 19.214], [8.471, 8.393, 24.366], [7.101, 4.893, 22.892], [10.913, 4.89, 24.41], [4.625, 5.341, 20.396], [3.263, 3.14, 22.392], [9.641, 3.493, 15.894], [3.217, 8.395, 24.343], [9.372, 2.623, 18.584], [8.088, 9.931, 20.166], [10.163, 2.603, 11.438], [9.765, 6.639, 23.991], [9.83, 4.466, 20.357], [8.47, 4.892, 24.366], [8.52, 10.15, 22.41], [9.773, 7.937, 17.694], [10.917, 1.39, 24.413], [1.978, 8.283, 20.836], [7.105, 1.394, 22.895], [6.213, 10.016, 19.131], [5.99, 3.143, 22.602], [7.1, 8.394, 22.892], [1.124, 1.448, 20.646], [9.864, 8.911, 20.446], [7.045, 9.618, 14.941], [7.122, 1.24, 17.115], [3.411, 1.423, 10.722], [5.737, 6.573, 18.054], [0.797, 5.898, 15.23], [3.921, 10.563, 15.954], [4.951, 2.623, 13.185], [8.592, 6.101, 11.736], [6.585, 6.494, 16.573], [8.33, 6.778, 19.251], [8.373, 1.511, 10.045], [1.045, 3.44, 17.842], [2.058, 4.729, 15.868], [3.322, 1.096, 12.242], [4.903, 4.259, 13.098], [8.337, 3.902, 14.234], [4.89, 9.477, 16.857], [1.818, 5.007, 20.799], [10.6, 1.205, 16.714], [6.312, 0.998, 13.669], [10.268, 6.342, 16.49], [2.766, 4.419, 17.432], [2.174, 10.289, 16.04], [4.363, 4.134, 17.128], [4.43, 10.409, 14.41]]}, "run_times": ["melt and quench of 2 cells with the learned potential PET-MAD, 64 runs (170 atoms): 2,615 to 6,395 s each on 4 vCPUs (AMD EPYC, Intel Xeon).", "r²SCAN relaxation, 128 runs (170 atoms): 99 to 728 s each on 16 vCPUs (AMD EPYC, Intel Xeon).", "HSE06 single point, 4 runs (170 atoms): 606 to 1,028 s each on 16 vCPUs (AMD EPYC, Intel Xeon)."]}